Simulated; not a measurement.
{"formula": "Bi2IrSe4Cl", "space_group": "C2/m", "property": "relaxed structure and formation energy", "method": {"name": "r²SCAN+rVV10", "program": "dft", "known_error": "On layered crystals in our tests, it missed measured formation enthalpies by 0.08 eV per atom and volumes by 1.9% on average. Its competing phases and elements may have used any of our builds. Put on one zero, their energies agreed within 0.13 meV per atom in nine of ten, but about one magnetic run in fifty ended in another state."}, "notes": ["The values with spin–orbit coupling rest on a further run, with no atom moved. All the others leave it out. In our tests on four compounds of Pb, formation energies lay 0.12 eV per atom below measured enthalpies on average without the coupling, and 0.03 below with it.", "The hull is built from a list of measured and predicted phases of these elements, in the same method. Most of those were relaxed by a learned potential and then loosely by DFT, which in a few left the potential's cell as it was.", "In our tests the cohesive energies of 22 transition metals missed by 0.4 eV per atom on average, and a compound carries its elements' errors in proportion.", "Without spin–orbit coupling, which lowers free atoms of Tl, Pb, Bi and Po, the cohesive energy is too high.", "A label such as Se1 counts that element's sites, in the structure's order.", "Our list of phases has no other structure of this formula, so none was compared.", "Without spin–orbit coupling, the gap in r²SCAN+rVV10 of a compound of Pb, Bi or Po can be far wider than the real one, as it is in PbTe and Bi₂Te₃."], "caution": "Some of these results are doubtful; see the notes after them.", "values": {"formation_energy_eV_per_atom": -0.529, "energy_above_hull_meV_per_atom": 37, "cohesive_energy_eV_per_atom": 3.63, "band_gap_eV": 0.59, "gap_is_direct": false, "least_direct_gap_eV": 0.9, "density_g_per_cm3": 8.37, "volume_Å3_per_atom": 23.85, "magnetic_order": "none", "formation_energy_with_spin_orbit_eV_per_atom": -0.476, "band_gap_with_spin_orbit_eV": 0.56, "least_direct_gap_with_spin_orbit_eV": 0.86, "dimensions_of_bonding": 2, "is_polar": false, "nearest_neighbours_Å": {"Ir–Se": 2.51, "Bi–Se": 2.78, "Bi–Cl": 3.06}, "neighbours": {"Bi": "6 Se (3 at 2.78 to 2.82 and 3 at 3.29 to 3.45 Å) and 2 Cl at 3.06 Å", "Ir": "6 Se (2 at 2.51 and 4 at 2.54 Å) [IrSe₆ octahedron, angles 78 to 102°]", "Se1": "1 Ir at 2.51 Å and 3 Bi (2 at 2.78 and 1 at 3.45 Å)", "Se2": "2 Ir at 2.54 Å (102° apart) and 3 Bi (1 at 2.82 and 2 at 3.29 Å)", "Cl": "4 Bi at 3.06 Å"}, "shortest_distances_of_other_pairs_Å": {"Bi–Bi": 3.93, "Ir–Ir": 3.93}, "lowest_mixture_of_other_formulas": [{"formula": "BiSeCl", "space_group": "Pnma", "share_of_atoms": 0.375, "formation_energy_eV_per_atom": -0.82, "structure_is_from": "the Materials Project"}, {"formula": "IrSe2", "space_group": "Pnma", "share_of_atoms": 0.3, "formation_energy_eV_per_atom": -0.414, "structure_is_from": "the Materials Project"}, {"formula": "Bi2Se3", "space_group": "R-3m", "share_of_atoms": 0.25, "formation_energy_eV_per_atom": -0.439, "structure_is_from": "the Materials Project"}, {"formula": "BiIrSe", "space_group": "P2_13", "share_of_atoms": 0.075, "formation_energy_eV_per_atom": -0.333, "structure_is_from": "the Materials Project"}], "energy_above_that_mixture_meV_per_atom": 37}, "structure": {"cell": {"a": 12.243, "b": 3.929, "c": 8.735, "beta": 114.74}, "sites": [["Bi", "4i", 0.195, 0, 0.7188], ["Ir", "2a", 0, 0, 0], ["Se", "4i", 0.1515, 0, 0.3026], ["Se", "4i", 0.3853, 0, 0.0441], ["Cl", "2d", 0, 0.5, 0.5]], "relaxed_in": "r²SCAN+rVV10", "before_relaxation": {"source": "a calculated one, made by putting other elements into a structure from the Materials Project or the Crystallography Open Database and relaxing it with the learned potential PET-OMat", "space_group": "C2/m", "cell": {"a": 12.356, "b": 3.912, "c": 10.374, "beta": 119.34}, "sites": [["Bi", "4i", 0.18, 0, 0.7476], ["Ir", "2a", 0, 0, 0], ["Se", "4i", 0.1654, 0, 0.2684], ["Se", "4i", 0.3874, 0, 0.0386], ["Cl", "2d", 0, 0.5, 0.5]]}}, "notes_on_the_results": {"notes": ["DFT reaches this structure both by itself and after a learned potential has taken the relaxation's first steps. No distortion of lower symmetry was looked for, except any that an order of spins or orbitals brings, so the crystal may be unstable against one.", "With a gap as narrow as this crystal's, r²SCAN+rVV10 can put the wrong valley lowest, as it does in Ge.", "The crystal's relaxation moved far from the starting structure.", "Through its 6 Se and 2 Cl, Bi shares faces with 2 Bi, edges with 5 Bi and 3 Ir, and corners with 2 Bi and 3 Ir. Through its 6 Se, Ir shares edges with 6 Bi and 2 Ir, and corners with 6 Bi.", "The strongest bonds, judged by their lengths, form layers, and the shortest contact between those is Bi–Se at 3.29 Å.", "The formation energy is relative to rhombohedral Bi, fcc Ir, trigonal Se and Cl₂ molecules.", "No moments survive from a start with parallel spins.", "The band gap is indirect, from a point near k = (0.93, 0, −0.3) to Γ. The least direct gap lies at Γ. Here k is in the reciprocal axes of the conventional cell.", "Spin–orbit coupling changes the gap by at most a third, and on average narrows the direct gaps by under a third of the least one, so the bands are taken not to be inverted by it."]}, "run_times": {"relaxation_and_ground_state": ["r²SCAN+rVV10 single point, 5 runs (8 atoms): from 14 s (81 k-points) to 25 s (48 k-points, spin-polarised) on 4 vCPUs (Intel Xeon), summing to 99 s.", "r²SCAN+rVV10 relaxation, 3 runs (8 atoms): from 10 s (108 k-points, 2 steps) to 20 s (240 k-points, 6 steps) on 16 vCPUs (Intel Xeon), summing to 50 s.", "r²SCAN+rVV10 relaxation, 2 runs (8 atoms): 41 s (54 k-points, 7 steps) and 60 s (48 k-points, 11 steps) on 4 vCPUs (Intel Xeon).", "r²SCAN+rVV10 single point with band energies (8 atoms, 120 k-points, bands at 233 k-points): 15 s on 16 vCPUs (Intel Xeon).", "r²SCAN+rVV10 single point with band energies (8 atoms, 120 k-points, bands at 35 k-points): 30 s on 4 vCPUs (Intel Xeon).", "r²SCAN+rVV10+SOC single point with band energies, 2 runs (8 atoms, 81 k-points): 14 s (with a search for the band edges over many further k-points) and 21 s (bands at 12 k-points) on 16 vCPUs (Intel Xeon).", "Together these used 42 vCPU-minutes."]}}